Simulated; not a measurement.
{"material": "amorphous Si oxynitride with 40% N", "nominal_atomic_percent": {"N": 25.0, "O": 37.5, "Si": 37.5}, "how_its_cells_were_made": "The learned potential PET-MAD-S 1.6 cooled 6 melts of about 96 atoms (starting temperature 3600 to 4100 K) at 78 to 90 K/ps, with its pressure corrected to DFT's, to 45% of their starting temperature, and then to 300 K in a few ps. VASP, in r²SCAN+rVV10 without spin, then relaxed each glass's atoms and volume at 0 K. Springs kept the hot anions from pairing. So fast a quench leaves more disorder than a real glass has, and the composition may really crystallise or unmix.", "cells": 6, "density": {"method": "The volume that VASP's r²SCAN+rVV10 gave after the learned potential's quench.", "known_error": "It was 4% from the measured density (root mean square) in 45 oxide glasses and dense films.", "g_per_cm3": 2.74}, "thermal_conductivity": {"method": "Calculated by the harmonic theory of Allen and Feldman, in r²SCAN+rVV10 without spin, by our plane-wave PAW DFT code. That relaxed each cell's atoms again at its volume, to 0.003 eV/Å, and found its force constants by perturbation theory, at 500 eV and Γ. They were interpolated to 4×4×4 wavevectors, with the long-ranged forces of the Born charges. A mode's diffusivity sums its couplings to the others by the heat flux, and we gave that sum's delta function a Gaussian's standard deviation of 1.7 to 1.8 meV, which is four spacings of the lower half of the modes. The modes have Bose–Einstein statistics, and the structure is frozen at every temperature. Anharmonicity, the long free paths of sound waves, any electrons' heat and a film's interfaces are left out.", "known_error": "It usually reads low, and it failed its check on films. For about 55 bulk oxide glasses at room temperature, it gave a median 0.8 of the measured value, and 0.65 to 1.1 for eight in ten. About a quarter of those were measured as diffusivities, which we multiplied by our own heat capacities. For 19 oxide and nitride films the median was 0.8 too, but that range was 0.5 to 1.6, and it predicted the changes between one laboratory's films no better than assuming none. In–Zn and In–Ga–Zn oxides read 0.45 to 0.75, and no oxide of Hf or Zr could be checked. Other temperatures are nearly unchecked, and the cold values can be much lower still, as Si₃N₄'s was at 100 K.", "numerical_tests": "In tests on three to fourteen oxide cells each, other k-points, a higher cutoff or HSE06 moved the value at 300 K by under 2%. Twice the atoms moved Al₂O₃'s by 2%, and SiO₂'s by −1 ± 8%. VASP's force constants, with our own sum, agreed within 3% in two cells.", "cautions": ["Some of these results are doubtful; see the notes after them."], "at_300_k_w_per_m_k": 1.14, "its_standard_error_over_the_cells": 0.02, "by_cell_at_300_k_w_per_m_k": {"1": 1.11, "2": 1.1, "3": 1.09, "4": 1.19, "5": 1.24, "6": 1.13}, "thermal_diffusivity_at_300_k_mm2_per_s": 0.588, "by_temperature_w_per_m_k": {"100 K": 0.463, "150 K": 0.711, "200 K": 0.898, "250 K": 1.04, "300 K": 1.14, "400 K": 1.29, "500 K": 1.38, "600 K": 1.44}, "notes_on_the_results": {"cautions": ["In cells 4 and 5, halving or doubling the Gaussian changes the value at 100 K by 10 to 12%."]}}, "minimum_thermal_conductivity": {"method": "Cahill and Pohl's formula, for comparison, with the speeds of sound from Voigt's averages of VASP's r²SCAN+rVV10 elastic constants. For those a learned potential proposed how the ions follow a strain.", "known_error": "For about 75 oxides and nitrides, the value at 300 K was a median 1.0 times the measured one, and 0.7 to 1.6 for eight in ten. Such cells' Young's moduli average about a fifth under the measured ones, so the speeds are probably a tenth low.", "longitudinal_and_transverse_speeds_km_per_s": [8.04, 4.76], "at_300_k_w_per_m_k": 1.4, "at_high_temperature_w_per_m_k": 1.8}, "thermodynamics": {"method": "Our harmonic sums over the same r²SCAN+rVV10 modes of our DFT code, at constant volume.", "known_error": "They weren't checked against measurements. They leave out anharmonicity, expansion, the glass transition and the configurational entropy.", "heat_capacity_j_per_g_k": {"100 K": 0.204, "150 K": 0.356, "200 K": 0.491, "250 K": 0.609, "300 K": 0.708, "400 K": 0.86, "500 K": 0.963, "600 K": 1.03}, "vibrational_entropy_at_300_k_j_per_k_and_mole_of_atoms": 11.7, "zero_point_energy_mev_per_atom": 108.0}, "vibrations": {"method": "Our sums over the same harmonic r²SCAN+rVV10 modes and Allen–Feldman diffusivities of our DFT code, with the cells pooled. A participation ratio is 1 where all atoms share a mode's energy equally.", "known_error": "They weren't checked against measurements. In four cells of various glasses, VASP's wavenumbers agreed within about 5 cm⁻¹ (root mean square). So small a cell describes the lowest band poorly, and overstates a localised mode's participation ratio.", "columns": ["per cent of the modes", "their mean diffusivity in mm²/s", "per cent of the conductivity at 300 K", "their mean participation ratio at Γ", "per cent of the infrared intensity at Γ, by the Born charges of every cell"], "by_wavenumber_per_cm": {"0 to 100": [2.3, 1.36, 9.3, 0.31, 0.0], "100 to 200": [9.5, 0.859, 23.2, 0.47, 0.3], "200 to 300": [12.0, 0.708, 22.6, 0.48, 1.0], "300 to 400": [13.3, 0.596, 18.8, 0.49, 3.7], "400 to 500": [12.0, 0.456, 11.4, 0.48, 7.8], "500 to 600": [6.8, 0.393, 4.6, 0.43, 4.6], "600 to 700": [6.7, 0.409, 3.8, 0.38, 3.7], "700 to 800": [8.3, 0.263, 2.5, 0.31, 9.0], "800 to 900": [7.9, 0.209, 1.5, 0.25, 18.5], "900 to 1000": [7.0, 0.185, 0.9, 0.17, 23.3], "1000 to 1100": [6.9, 0.237, 0.8, 0.2, 16.1], "1100 to 1200": [5.3, 0.248, 0.5, 0.15, 8.4], "1200 to 1300": [1.8, 0.153, 0.1, 0.06, 2.6], "1300 to 1400": [0.2, 0.057, 0.0, 0.02, 0.7], "1400 to 1500": [0.1, 0.015, 0.0, 0.02, 0.2]}}, "dielectric_response": {"method": "Perturbation theory in r²SCAN+rVV10 by our DFT code, on a shifted 2×2×2 mesh, with the ions' part from the harmonic modes at Γ. One soft mode can dominate that part in a cell, so these are medians over every cell.", "known_error": "These weren't themselves checked against measurements. In 356 oxide cells both constants were a median 2% above those of a method in VASP, whose static constant erred by about 25% against measured oxides. That one was 1.6 to 1.8 times too high for five of nine films with much La or Zr, and only 0.4 to 0.6 of the four highest measured constants, those of Nb₂O₅, SrTa₂O₆, LaLuO₃ and a bismuth borate.", "electronic_dielectric_constant": 2.96, "static_dielectric_constant": 5.98, "mean_born_charges_e": {"N": -2.15, "O": -1.81, "Si": 3.23}}, "run_times": ["r²SCAN+rVV10 relaxation, perturbation theory with a field and Allen–Feldman sums in our DFT code, 6 runs (96 atoms): 225 to 370 s each on 16 vCPUs (AMD EPYC)."]}